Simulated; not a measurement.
{"formula": "Tl2CoBr4", "space_group": "P2_1/m", "property": "Bader charges", "method": {"name": "r²SCAN+U+rVV10 (U = 2.3 eV on Co), with Bader's analysis of the density", "program": "our DFT code", "known_error": "In our tests on over 100 crystals, our DFT code's and VASP's mean charges of an element differed by 0.01 e in the median, and by about 0.3 e at most, in perchlorates, where our DFT code's match a calculation with all the electrons."}, "notes": ["A Bader charge is not an oxidation state: in a salt it's usually smaller, and in an alloy it also counts how the atoms share the space.", "Our own script averages the atoms' charges, and gives any maximum of the density on a bond between two like atoms of a non-metal or metalloid to those atoms.", "The values leave out spin–orbit coupling.", "The remaining notes are on the crystal's structure and ground state.", "In our tests on five chlorides and bromides, the gap in r²SCAN with a U was up to 1.5 eV too narrow.", "r²SCAN+U+rVV10 can choose the wrong magnetic order, or give one to a crystal that really has none."], "values": {"mean_charges_e": {"Tl": 0.71, "Co": 1.05, "Br": -0.62}, "mean_basin_volumes_Å3": {"Tl": 31.7, "Co": 13.3, "Br": 36.4}}, "structure": {"cell": {"a": 6.924, "b": 7.269, "c": 9.39, "beta": 109.81}, "sites": [["Tl", "2e", 0.1972, 0.25, 0.0361], ["Tl", "2e", 0.2923, 0.25, 0.585], ["Co", "2e", 0.7993, 0.25, 0.2159], ["Br", "2e", 0.5697, 0.25, 0.3579], ["Br", "2e", 0.6254, 0.25, 0.9449], ["Br", "4f", -0.0288, 0.4921, 0.7147]], "relaxed_in": "r²SCAN+U+rVV10 (U = 2.3 eV on Co)", "starting_structure": "a calculated one, made by putting other elements into a structure from the Materials Project or the Crystallography Open Database and relaxing it with the learned potential PET-OMat"}, "ground_state": {"method": "r²SCAN+U+rVV10", "program": "our DFT code", "energy_above_hull_meV_per_atom": 6, "magnetic_order": "antiferromagnetic"}, "run_times": {"this_property": ["Our DFT code, r²SCAN+U+rVV10 single point with Bader charges (28 atoms, 45 k-points, spin-polarised): 1.7 min on 16 vCPUs (Intel Xeon)."]}}